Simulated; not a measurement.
{"formula": "AgSe", "space_group": "Cmcm", "property": "optical response and colour of a metal", "method": {"name": "r²SCAN+rVV10", "program": "dft", "known_error": "In our tests on 21 metals, its reflectance near 633 nm missed the measured one by 4 percentage points in the median, but by 19 to 28 in copper, TiN and AuAl₂, and in an earlier test by 38 in VN."}, "notes": ["The spectrum is that of independent particles, without local fields or spin–orbit coupling. The free electrons' damping isn't calculated, but taken as 0.1 eV. The transitions between bands are smeared by 0.1 eV, and their lifetimes, which would smooth peaks and dips, are left out.", "A reflectance is a flat surface's at normal incidence, and the colour is that of its mirror reflection in daylight. They and ε are means over polarisations. The film is free-standing and has that mean ε, and the sunlight is AM1.5G. The sphere is far smaller than the wavelength, and a value for a range is a mean over photon energy. The dip is the lowest clear local minimum from 390 to 750 nm, and its place is only rough.", "r²SCAN+rVV10 puts the filled d bands of Ag too high, so any transitions from them begin too low, in a true metal by some tenths of an eV.", "The lowest plasmon is taken as the first energy at which ε₁ rises through zero with an ε₂ under 2, or under 5 if that zero is sharp. The strongest peak of energy loss can lie far higher. Over 8 eV ε₁ often grazes zero, so the plasmon can be many eV wide, and another zero could have counted. Its energy hasn't been tested against measurement."], "caution": "The crystal's structure or ground state is in some doubt; see the notes after the results.", "values": {"unscreened_plasma_energy_of_free_electrons_eV": 3.0, "least_unscreened_plasma_energy_over_polarisations_eV": 1.13, "polarisation_of_plasmon_and_onset": "along a", "lowest_plasmon_eV": 12.13, "interband_onset_eV": null, "reflectance_percent": {"450 nm": 25, "550 nm": 22, "633 nm": 20, "650 nm": 21}, "permittivity_at_633_nm": {"ε1": 4.5, "ε2": 3.2}, "dip_in_reflectance": {"wavelength_nm": 620, "reflectance_percent": 20}, "interband_ε2": {"0.5 eV": 17, "0.75 eV": 5.9, "1 eV": 2.0, "1.25 eV": 2.9, "1.5 eV": 2.7, "2 eV": 3.0, "3 eV": 4.0, "5 eV": 6.4}, "colour_CIELAB": {"L*": 54, "a*": -3, "b*": -5, "C*": 6}, "sunlight_absorbed_by_an_opaque_piece_percent": 64, "daylight_through_a_10_nm_film_percent": 60, "width_of_hyperbolic_range_eV": 0.76, "absorption_of_a_small_sphere_in_water_um2_per_um3": {"400 to 700 nm": 14, "700 to 1350 nm": 18}, "mean_interband_ε2_from_800_to_2500_nm": 4.8}, "structure": {"cell": {"a": 4.218, "b": 7.751, "c": 17.933}, "sites": [["Ag", "4c", 0, 0.0517, 0.25], ["Ag", "8f", 0, 0.1534, 0.6092], ["Se", "4c", 0, 0.7276, 0.25], ["Se", "8f", 0, 0.4832, 0.5652]], "relaxed_in": "r²SCAN+rVV10", "starting_structure": "a guess, made by putting other elements into another crystal's structure, and relaxing or resizing it with learned potentials"}, "ground_state": {"method": "r²SCAN+rVV10", "program": "dft", "energy_above_hull_meV_per_atom": 65, "magnetic_order": "none"}, "notes_on_the_results": {"notes": ["The free electrons' plasma energy is 3.00 eV (3.7 along a, 3.5 along b and 1.1 along c). The plasmon is given for light polarised along a, where the crystal conducts best. That polarisation's ε₁ first rises through zero at 1.71 eV, but with an ε₂ of 2.0 that is too damped to count as a plasmon. With such a loss a zero counts only if its width is under a fifth of its energy, and this one's width is 0.61 eV. The lowest zero that is sharp, or has little loss, is the plasmon at 12.13 eV.", "Up to 8 eV, the mean ε₂ of the transitions between bands has local peaks of 5.3 at 1.7 eV, 8.2 at 2.6 eV and 7.2 at 5.4 eV. For light polarised along a, the ε₂ of the transitions between bands is already over 1 at 0.3 eV, the lowest energy that is looked at, so no onset is given. A clear window, in which it stays under 1 just above the plasmon, is looked for only where the plasmon lies under 5 eV.", "At 633 nm, by axis, ε is 0.98 + 2.1i along a, 2.6 + 3.7i along b and 9.9 + 3.8i along c. Depending on the polarisation, it reflects 12% along a, 19% along b and 29% along c, a contrast of 16 points by the unrounded values.", "Between 0.5 and 5 eV, a small sphere of it in water absorbs with its most prominent peak at 1.42 eV, where its cross-section for each volume is 32 μm² per μm³ and ε is −3.4 + 1.9i for the polarisation that absorbs most. The sphere's plasmon needs ε₁ near −3.5 and a small ε₂.", "From 0.77 eV to 1.53 eV the crystal is hyperbolic: ε₁ is negative for one polarisation and positive for another, and in both larger in size than ε₂. The loss matters least at 0.92 eV, where ε is −18 + 6.6i along a, −11 + 2.9i along b and 7.9 + 1.9i along c. Its lower end is set by the positive ε₁, and just beyond it ε is 3.7 + 4.2i along c. Its upper end is set by the negative ε₁, and just beyond it ε is −1.6 + 1.7i along a.", "The remaining notes are on the crystal's structure and ground state.", "Another structure of this formula, one built by analogy with a form of AgTe, in space group Pnma, lies 27 meV per atom below the crystal."]}, "run_times": {"this_property": ["r²SCAN+rVV10 single point with independent-particle optics (12 atoms, 216 k-points, 108-point k-mesh for the optics, 188 bands, k·p interpolation between the k-points): 45 s on 16 vCPUs (AMD EPYC)."]}}